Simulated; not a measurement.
{"formula": "CaCuO2", "space_group": "Cmmm", "property": "pair of antisites", "of": {"defect": "Ca and Cu on each other's sites", "charge": 0}, "method": {"name": "r²SCAN supercell, relaxed in a fixed cell", "program": "dft", "known_error": "It wasn't checked against measurement; in seven tests a larger cell changed it by up to 0.34 eV, and may change it by more where the two atoms aren't neighbours or leave their sites."}, "notes": ["Only the neutral defect was calculated, though in a crystal with a gap a charged one may cost less.", "The remaining notes are on the crystal's structure and ground state.", "The crystal's relaxation began in space group P2_12_12 with 16 atoms in the primitive cell, and ended within 0.03 Å of the higher symmetry of space group Cmmm.", "A real form can lie above another if it is made at high pressure or temperature. DFT can also misrank two forms, as r²SCAN puts rutile above anatase, and hcp Co above bcc.", "r²SCAN can choose the wrong magnetic order, or give one to a crystal that really has none."], "caution": "The crystal's structure or ground state is in some doubt; see the notes after the results.", "values": {"energy_to_exchange_two_nearby_atoms_eV": null}, "structure": {"cell": {"a": 5.408, "b": 11.029, "c": 3.143}, "sites": [["Ca", "4i", 0, 0.1357, 0], ["Cu", "4j", 0, 0.3775, 0.5], ["O", "4f", 0.25, 0.25, 0.5], ["O", "4h", 0.2461, 0, 0.5]], "relaxed_in": "r²SCAN", "starting_structure": "a calculated one from the Materials Project"}, "ground_state": {"method": "r²SCAN", "program": "dft", "energy_above_hull_meV_per_atom": 57, "magnetic_order": "antiferromagnetic"}, "notes_on_the_results": {"notes": ["Its energy isn't settled. Of the 67 atoms over 5.0 Å away, it moves 25 by more than the 0.5 Å that is allowed. The largest such move is Ca's 0.76 Å, so the supercell may be too small for it, or the crystal unstable. The crystal itself has a lower form, into which the defect lets it relax. With both atoms back on their own sites, the supercell of 128 atoms relaxes to 9 meV per atom under the crystal, or 1.20 eV in all. There Ca has moved furthest, by 0.57 Å, and to within 0.1 Å the space group is P2_1/c. In a supercell of 128 atoms that repeats every 12.5 Å, the calculation gave 1.67 eV for the exchange of Ca–Cu (3.13 Å). The swap is set against the supercell relaxed without it, which lies 1.20 eV under the undistorted crystal. The cell's net moment changed by 2.00 μB. A lone swap's energy in this crystal may be very different, so nothing here counts as a value. A learned potential (PET-OMat) gave DFT its first guess.", "The remaining notes are on the crystal's structure and ground state.", "Another structure of this formula, one from the Materials Project in space group P4/mmm, lies 49 meV per atom below the crystal.", "Without a U, the gap in r²SCAN of a compound with moments on an open d shell can be several times too narrow."]}, "run_times": {"this_property": ["The learned potential PET-OMat, relaxations of a supercell with an antisite pair (128 atoms, 2 defect positions): 71 s on 16 vCPUs (Intel Xeon).", "r²SCAN relaxation in a fixed cell, 5 runs (128 atoms, 2×2×2 k-mesh, spin-polarised): from 2.8 min (4 steps) to 6.5 min (9 steps) on 16 vCPUs (AMD EPYC), summing to 24 min.", "r²SCAN single point, 6 runs (spin-polarised): from 22 s (32 atoms, 108 k-points) to 8.8 min (128 atoms, 3×3×3 k-mesh) on 16 vCPUs (AMD EPYC), summing to 25 min.", "r²SCAN single point (32 atoms, 32 k-points, spin-polarised): 31 s on 4 vCPUs (AMD EPYC).", "Together these used 13 vCPU-hours.", "Its runs, timed or not, include those on the perfect crystal."]}}